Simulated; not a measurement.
{"formula": "Ca5Zn2In", "space_group": "I4/mcm", "property": "surface energy and work function", "of": {"face": "(0 0 1)", "terminations": ["CaZn2, with 2 Ca at 2.21 Å beneath it as cut", "2 Ca, with In at 1.62 Å beneath it as cut"]}, "method": {"name": "r²SCAN on a slab", "program": "dft", "known_error": "In our r²SCAN tests on four faces of Fe and Ni, work functions were 0.25 to 1.0 eV too low, and Fe's mean surface energy matched measurement; other magnets' are untested."}, "notes": ["The slab was started in the crystal's magnetic order, and no other was tried at the face.", "The surface stress is rough: in our test on one face of a metal, it went from 0.8 to 1.9 N/m with the mesh and the thickness.", "The cut breaks 18.9 Ca–Zn (3.22 to 3.27 Å), 12.6 Ca–Ca (3.68 Å) and 3.1 Ca–In (3.83 Å) bonds per nm², for the two new faces together.", "The slab's two sides differ, so its energy and stress are their means, and any pair of numbers is in the order of the terminations.", "The slab is bare and stoichiometric. A learned potential (PET-OMat) chose its cut and starting positions, from which r²SCAN relaxed it, with its middle held. A reconstruction may have been missed, and no other thickness was tried."], "caution": "The crystal's structure or ground state is in some doubt; see the notes after the results.", "structure": {"cell": {"a": 7.972, "c": 15.302}, "sites": [["Ca", "4c", 0, 0, 0], ["Ca", "16l", 0.1759, 0.6759, 0.1444], ["Zn", "8h", 0.3902, 0.8902, 0], ["In", "4a", 0, 0, 0.25]], "relaxed_in": "r²SCAN", "starting_structure": "a calculated one from the Alexandria database", "slab": {"atoms": 32, "thickness_A": 15.3, "surface_cell": {"a": 7.97, "b": 7.97, "gamma": 90.0}}}, "values": {"mean_surface_energy_J_per_m2": 0.7, "work_function_eV": [3.06, 2.8], "mean_tensile_surface_stress_averaged_over_directions_N_per_m": 0.6, "outer_atoms_move_out_from_slab_middle_A": [{"Ca": 0.14, "Zn": -0.2}, {"Ca": -0.07}]}, "ground_state": {"method": "r²SCAN", "program": "dft", "energy_above_hull_meV_per_atom": 0, "magnetic_order": "ferromagnetic"}, "notes_on_the_results": {"notes": ["Another cut of this face gives 0.7 J/m².", "The remaining notes are on the crystal's structure and ground state.", "DFT often gives a metal weak moments that the real one lacks, so this one's may not be real."]}, "run_times": {"this_property": ["The learned potential PET-OMat, first guess at the structure, which DFT may not use (16 atoms): 30 s on 4 vCPUs (AMD EPYC).", "The learned potential PET-OMat, screening and relaxations of candidate slabs, 4 runs (at most 96 atoms): from 47 s (1 face) to 3.9 min (14 faces) on 16 vCPUs, summing to 6.5 min.", "r²SCAN relaxation in a fixed cell, 5 runs (spin-polarised, cell with vacuum): from 96 s (32 atoms, 25 k-points, 4 steps) to 15 min (64 atoms, 10 k-points, 6 steps) on 16 vCPUs, summing to 36 min.", "r²SCAN single point, 9 runs (spin-polarised): from 90 s (32 atoms, 49 k-points, cell with vacuum) to 23 min (16 atoms, 504 k-points) on 16 vCPUs, summing to 75 min.", "Together these used 32 vCPU-hours.", "These runs were for 5 cuts of its faces together."]}}